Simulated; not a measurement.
{"formula": "AgCuHgGeS4", "space_group": "I-4", "property": "point defect", "of": {"defect": "La on Hg's site"}, "method": {"name": "r²SCAN supercell at one k-point, searched from several starting structures in PBEsol, corrected for its size, and set against HSE06's band edges", "program": "VASP 6.6.1, with our DFT code for the band edges and the permittivity, and pydefect 0.10.1 for the correction", "known_error": "Twenty donors' levels were 0.15 eV from measured ones on average, but the seven deeper than 0.1 eV were 0.4 off and the worst 1.4; formation energies were 0.5 eV off for Schottky and Frenkel pairs, nearly all in halides, and a like calculation of neutral oxygen vacancies was 0.8 eV off."}, "notes": ["Charges from +1 to −1 were calculated, in a supercell of 48 atoms whose images lie 10.4 Å apart. There, at one mean-value k-point, away from Γ, VASP relaxed eight defect structures with PBEsol, and then, with r²SCAN, the best at each charge that the defect held. A relaxation stops, often at its first step in the second functional, once it is predicted to gain under 4 meV more in the first or 8 meV in the second, and that gain is counted. One that runs out of steps may have up to 50 meV left. The size correction (after Kumagai and Oba) uses a static permittivity of 11.8 to 16.1 by axis, from our DFT code's perturbation theory with r²SCAN. That functional gives this crystal a direct gap of only 0.28 eV, so the permittivity is a rough one, from a coarse k-mesh that avoids the points of high symmetry.", "The band edges are HSE06's, by our DFT code, 1.0 eV apart. Aligned by the mean electrostatic potential, HSE06's valence-band top lies 0.58 eV below r²SCAN's, and its conduction-band bottom 0.17 eV above r²SCAN's, whose gap is 0.28 eV with the supercell's settings. These values leave out spin–orbit coupling, which narrows the ground state's gap by 0.03 eV. Unless it is said below, a deep level stays put while those edges move, so its depth changes by that edge's shift.", "Only the nearest neighbours are listed, so longer bonds may be left out.", "The remaining notes are on the crystal's structure and ground state.", "r²SCAN puts Cu's and Ag's filled d levels too high, so such a compound's gap is typically 0.6 to 1.1 eV too narrow, and can close."], "caution": "Some of these results are doubtful; see the notes after them.", "values": {"stable_charges": null, "transition_levels": null, "formation_energy_with_fermi_level_at_valence_band_top_eV": null, "formation_energy_with_fermi_level_in_mid_gap_eV": null}, "structure": {"cell": {"a": 5.632, "c": 10.804}, "sites": [["Ag", "2a", 0, 0, 0], ["Cu", "2b", 0, 0, 0.5], ["Hg", "2c", 0, 0.5, 0.25], ["Ge", "2d", 0, 0.5, 0.75], ["S", "8g", 0.2051, 0.2579, 0.6237]], "relaxed_in": "r²SCAN", "starting_structure": "a calculated one from the Open Quantum Materials Database"}, "ground_state": {"method": "r²SCAN", "program": "our DFT code", "energy_above_hull_meV_per_atom": 6, "magnetic_order": "none"}, "notes_on_the_results": {"notes": ["The defect's levels aren't settled, since at a charge of −1 the whole cell rearranged. Started from the same rearrangement, the perfect supercell gains nothing that matters in PBEsol, so the rearrangement is the defect's own, and reaches too far for this cell.", "The study goes on without counting those runs of the defect, so none of the numbers below is settled. That leaves no calculated state at a charge of −1, though one there may be stable. It may lie far lower, so any formation energy below may be far too high, and any charge beyond those that were calculated is a guess. As the Fermi level rises through the gap, the defect's charge goes from +1 to 0. (+1/0) is shallow: no deeper state of its electron was found, and a hydrogen-like model with a calculated band mass of 0.12 free-electron masses binds it by under 0.01 eV.", "At a charge of +1, it has 4 S at 2.78 Å, where Hg had 4 S at 2.59 Å.", "Formation energy, not settled: 1.05 eV with the Fermi level in mid-gap (0.53 eV at the valence-band top and 1.56 eV at the conduction-band bottom), under the conditions of growth that favour the defect most, with chemical potentials, counted from the elements at 0 K, of −5.86 eV for La and 0.00 eV for Hg, in equilibrium with elemental Hg, solid Ag₂HgGeS₄ from the Materials Project, solid GeS₂ from the Materials Project, solid Cu₅Ge₂S₇ (structure by analogy) and solid La₃CuGeS₇ from the Materials Project. These energies put the crystal 6 meV per atom above its competing phases of other formulas, which is within the functional's error, so it is taken as level with them, which narrows the chemical potentials' range or fixes them.", "At a charge of −1 at least one starting structure didn't settle, or rearranged the whole cell, and is left out. Where La has a partly filled d or f shell, its levels are less sure, since r²SCAN misplaces such a shell. At a charge of −1 the extra electrons spread widely from each of the search's usual starting structures that settled in PBEsol, whose conduction band lies too low. So four distorted starting structures were relaxed again at a k-point where that band lies 0.40 eV higher. The lowest structure that kept those electrons localised is the best at that charge back at the usual k-point, but its distortion reaches too far for this cell. A DX centre isn't ruled out.", "These further numbers aren't settled. A state at a charge of −1 isn't counted, since the whole cell rearranged. If it is counted, then by r²SCAN's own states, at +1 and −1, the uncounted state at a charge of −1 misses being stable by 1.02 eV."]}, "run_times": {"this_property": ["Our DFT code, r²SCAN single point (8 atoms, 4×4×4 k-mesh): 8 s on 4 vCPUs (Intel Xeon Platinum 8488C).", "Our DFT code, HSE06 single point with band energies (8 atoms, 5×5×5 k-mesh, bands at 1 k-point): 70 s on 16 vCPUs (AMD EPYC).", "Our DFT code, r²SCAN single point with band energies (8 atoms, 5×5×5 k-mesh, bands at 4 k-points): 10 s on 4 vCPUs (AMD EPYC).", "Our DFT code, r²SCAN DFPT permittivity and Born charges with their ground state (8 atoms, 4×4×4 k-mesh): 6.6 min on 4 vCPUs (AMD EPYC).", "Our DFT code, r²SCAN DFPT Γ-point phonons with their ground state (8 atoms, 4×4×4 k-mesh): 6.0 min on 16 vCPUs (AMD EPYC).", "pydefect, finite-size charge corrections, 10 runs: 1 to 4 s each on 4 vCPUs (AMD EPYC), summing to 22 s.", "Its runs, timed or not, include those on the perfect crystal, and any on an element, but not those behind its hull of competing phases."]}}